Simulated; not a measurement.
{"formula": "La2AgAu3", "space_group": "Fmmm", "property": "plasma frequency and Fermi velocity", "method": {"name": "r²SCAN", "program": "The DFT code and BoltzTraP2 26.3.1", "known_error": "In our tests on 28 metals, its plasma frequencies missed the measured ones by 13% in the median and were mostly too high, most of all in the magnets Fe and FeSn, at 1.7 and 2.6 times the measured."}, "notes": ["BoltzTraP2 interpolated the bands from 6118 irreducible k-points. The sums over the Fermi surface are at 300 K, without spin–orbit coupling. The plasma frequency is Drude's, unscreened. All electrons are taken to have one mean free path λ, which isn't calculated. Correlations that make electrons heavier are left out."], "values": {"plasma_frequency_eV": 4.44, "rms_fermi_velocity_1e5_m_per_s": 5.03, "resistivity_times_mean_free_path_1e-16_ohm_m2": 13.9, "lowest_plasma_frequency_eV": 3.71, "highest_plasma_frequency_eV": 4.86, "resistivity_times_mean_free_path_along_best_axis_1e-16_ohm_m2": 11.8, "resistivity_times_mean_free_path_along_worst_axis_1e-16_ohm_m2": 18.6}, "structure": {"cell": {"a": 7.447, "b": 9.51, "c": 16.504}, "sites": [["La", "8f", 0.25, 0.25, 0.25], ["La", "8g", 0.2482, 0, 0], ["Ag", "8i", 0, 0, 0.3333], ["Au", "8i", 0, 0, 0.1681], ["Au", "16m", 0, 0.2476, 0.4161]], "relaxed_in": "r²SCAN", "starting_structure": "a calculated one from the Open Quantum Materials Database"}, "ground_state": {"method": "r²SCAN", "program": "dft", "energy_above_hull_meV_per_atom": 8, "magnetic_order": "none"}, "notes_on_the_results": {"notes": ["The plasma frequency is 4.86 eV along c, 4.65 along b and 3.71 along a, with a root mean square of 4.44. On their own k-mesh, these sums have 0.73 states per eV and atom at the Fermi level.", "The resistivity times λ is 11.8 × 10⁻¹⁶ Ω m² along c, 12.9 along b and 18.6 along a, with a harmonic mean of 13.9."]}, "run_times": {"this_property": ["r²SCAN single point with band energies, 21 runs (12 atoms, 189 k-points): from 15 s (bands at 56 k-points) to 66 s (bands at 431 k-points) on 16 vCPUs (AMD EPYC), summing to 18 min.", "BoltzTraP2, band interpolation and Boltzmann transport, 5 runs (12 atoms, 7 bands): from 4 s (56 irreducible k-points) to 30 s (2,293 irreducible k-points) on 4 vCPUs (Intel Xeon), summing to 51 s.", "BoltzTraP2, band interpolation and Boltzmann transport (12 atoms, 7 bands, 6,118 irreducible k-points): 2.3 min on 32 vCPUs (AMD EPYC).", "Together these used 6.1 vCPU-hours."]}}